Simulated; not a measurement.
{"formula": "CaCoGe2", "space_group": "Cmcm", "property": "plasma frequency and Fermi velocity", "method": {"name": "r²SCAN", "program": "The DFT code and BoltzTraP2 26.3.1", "known_error": "In our tests on 28 metals, its plasma frequencies missed the measured ones by 13% in the median and were mostly too high, most of all in the magnets Fe and FeSn, at 1.7 and 2.6 times the measured."}, "notes": ["BoltzTraP2 interpolated the bands from 264 irreducible k-points. The sums over the Fermi surface are at 300 K, without spin–orbit coupling. The plasma frequency is Drude's, unscreened. All electrons are taken to have one mean free path λ, which isn't calculated. Correlations that make electrons heavier are left out.", "The remaining notes are on the crystal's structure and ground state.", "r²SCAN puts the magnetic metals Cr, Fe and Co too low in energy beside many of their compounds, so one that has been made can seem unstable, most of all where that element is among its competing phases."], "caution": "The crystal's structure or ground state is in some doubt; see the notes after the results.", "structure": {"cell": {"a": 3.893, "b": 10.792, "c": 6.68}, "sites": [["Ca", "4c", 0, 0.0592, 0.25], ["Co", "4c", 0, 0.7867, 0.25], ["Ge", "8f", 0, 0.3381, 0.0524]], "relaxed_in": "r²SCAN", "starting_structure": "a guess, made by putting other elements into a known structure and scaling its cell"}, "values": {"plasma_frequency_eV": 4.01, "rms_fermi_velocity_1e5_m_per_s": 4.66, "resistivity_times_mean_free_path_1e-16_ohm_m2": 15.2, "lowest_plasma_frequency_eV": 3.09, "highest_plasma_frequency_eV": 4.76, "resistivity_times_mean_free_path_along_best_axis_1e-16_ohm_m2": 11.6, "resistivity_times_mean_free_path_along_worst_axis_1e-16_ohm_m2": 22.8}, "ground_state": {"method": "r²SCAN", "program": "dft", "energy_above_hull_meV_per_atom": 73, "magnetic_order": "none"}, "notes_on_the_results": {"notes": ["The plasma frequency is 4.76 eV along a, 4.00 along c and 3.09 along b, with a root mean square of 4.01. On their own k-mesh, these sums have 0.50 states per eV and atom at the Fermi level.", "The resistivity times λ is 11.6 × 10⁻¹⁶ Ω m² along a, 14.7 along c and 22.8 along b, with a harmonic mean of 15.2.", "The remaining notes are on the crystal's structure and ground state.", "Another structure of this formula, one built by analogy with a form of CaNiGe₂, in space group Cmcm too but with its atoms arranged differently, lies 29 meV per atom below the crystal."]}, "run_times": {"this_property": ["r²SCAN single point with band energies (8 atoms, 324 k-points, bands at 102 k-points): 19 s on 4 vCPUs (AMD EPYC).", "r²SCAN single point with band energies, 2 runs (8 atoms, 324 k-points): 13 s (bands at 264 k-points) and 13 s (bands at 320 k-points) on 16 vCPUs (AMD EPYC).", "BoltzTraP2, band interpolation and Boltzmann transport, 2 runs (8 atoms, 5 bands): 5 s (102 irreducible k-points) and 6 s (264 irreducible k-points) on 4 vCPUs (AMD EPYC).", "Together these used 8.9 vCPU-minutes."]}}